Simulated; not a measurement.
{"formula": "K2Ag4S3", "space_group": "C2/m", "property": "point defect", "of": {"defect": "Cl on S's site", "site": ["S", "4i", 0.354, 0, 0.4595]}, "method": {"name": "HSE06 supercell at one k-point, with the atoms held where r²SCAN left them after a search in PBEsol, and corrected for its size", "program": "VASP 6.6.1, with our DFT code for the band gap and the permittivities, and pydefect 0.10.1 for the correction"}, "notes": ["Charges from +1 to −1 were calculated, in a supercell of 54 atoms whose images lie 10.9 Å apart. There, at one mean-value k-point, away from Γ, VASP relaxed twelve defect structures with PBEsol, and then, with r²SCAN, the best at each charge that the defect held. A relaxation stops, often at its first step in the second functional, once it is predicted to gain under 4 meV more in the first or 8 meV in the second, and that gain is counted. One that runs out of steps may have up to 50 meV left. The size correction (after Kumagai and Oba) uses a static permittivity of 8 to 22 by axis, from our DFT code's perturbation theory with r²SCAN. That functional gives this crystal a direct gap of only 0.38 eV, so the permittivity is a rough one, from a coarse k-mesh that avoids the points of high symmetry. Of three sites it is on the one that is lowest at a charge of +1, by 0.00 and 0.27 eV in PBEsol. Its other charges were started only there, and on another site its levels may differ.", "Only the nearest neighbours are listed, so longer bonds may be left out.", "A shallow level's depth isn't the hybrid's own, since the model takes its mass and permittivity from the study in r²SCAN.", "The remaining notes are on the crystal's structure and ground state.", "r²SCAN puts Cu's and Ag's filled d levels too high, so such a compound's gap is typically 0.6 to 1.1 eV too narrow, and can close."], "caution": "Some of these results are doubtful; see the notes after them.", "values": {"host_band_gap_eV": 0.88, "stable_charges": [1, 0], "transition_levels": [{"charges": "+1/0", "above_valence_band_eV": 0.86, "below_conduction_band_eV": 0.02, "kind": "shallow donor"}]}, "structure": {"cell": {"a": 17.573, "b": 4.265, "c": 11.586, "beta": 108.25}, "sites": [["K", "4i", 0.1679, 0, 0.3404], ["K", "4i", 0.3134, 0, 0.1587], ["Ag", "4i", 0.092, 0, 0.0111], ["Ag", "4i", 0.0888, 0, 0.5848], ["Ag", "4i", 0.4777, 0, 0.8677], ["Ag", "4i", 0.4868, 0, 0.6223], ["S", "4i", 0.0332, 0, 0.7753], ["S", "4i", 0.3378, 0, 0.886], ["S", "4i", 0.354, 0, 0.4595]], "relaxed_in": "r²SCAN", "starting_structure": "a measured one from the Crystallography Open Database"}, "ground_state": {"method": "r²SCAN", "program": "our DFT code", "energy_above_hull_meV_per_atom": 0, "magnetic_order": "none"}, "notes_on_the_results": {"notes": ["VASP then ran HSE06 on three of the defect's structures and on the perfect cell, with the atoms held. Those are the states that were stable in r²SCAN or might become so, and the hybrid hasn't tested any other charge. The valence-band top is the perfect cell's highest level, moved by r²SCAN's step from its k-point to the true top, and the gap of 0.9 eV is HSE06's by our DFT code.", "As the Fermi level rises through the gap, the defect's charge goes from +1 to 0. (+1/0) is shallow: no deeper state of its electron was found, and a hydrogen-like model with a calculated band mass of 0.32 free-electron masses binds it by roughly 0.022 eV. No negative state was found to be stable in the gap (though the crossing (+1/−1) lies only 0.19 eV inside the conduction band).", "Counting from the valence-band top, the study from r²SCAN's energies, in the same gap, has (+1/0) shallow, about 0.022 eV from the conduction-band bottom by a hydrogen-like model.", "At a charge of +1, it has 4 Ag at 2.60 to 3.33 Å and 4 K at 3.04 to 3.45 Å, where S had 4 Ag at 2.48 to 3.22 Å and 4 K at 3.13 to 3.33 Å.", "In HSE06 some of the charge is in a band at a charge of 0, so that state is left out.", "These further numbers aren't settled. A state at a charge of 0 isn't counted, since some of the charge is in a band. If it is counted, then by HSE06's own states, at +1, 0 and −1, (+1/0) lies 0.27 eV inside the conduction band. The energy of so spread an electron depends on the cell. At its one k-point, the perfect crystal's lowest empty level lies 0.42 eV above the conduction-band bottom, and the electron gains up to 0.11 eV by exchange with itself."], "on_the_method": {"known_error": "Twenty donors' levels were 0.13 eV from measured ones on average, but the eight deeper than 0.1 eV were 0.3 off and the worst 1.2."}}, "run_times": {"this_property": ["Our DFT code, r²SCAN single point (18 atoms, 36 k-points): 22 s on 4 vCPUs (Intel Xeon).", "Our DFT code, HSE06 single point, 2 runs (18 atoms, 60 k-points): 3.1 to 3.4 min each on 32 vCPUs (Intel Xeon).", "Our DFT code, r²SCAN single point with band energies (18 atoms, 60 k-points, bands at 4 k-points): 51 s on 4 vCPUs (Intel Xeon).", "Our DFT code, r²SCAN DFPT permittivity and Born charges with their ground state (18 atoms, 25 k-points): 9.2 min on 16 vCPUs (Intel Xeon).", "Our DFT code, r²SCAN DFPT Γ-point phonons with their ground state (18 atoms, 25 k-points): 14 min on 16 vCPUs (AMD EPYC).", "pydefect, finite-size charge corrections, 13 runs: 2 to 3 s each on 4 vCPUs, summing to 28 s.", "Its runs, timed or not, include those on the perfect crystal, and the semilocal search for the defect's structures."]}}